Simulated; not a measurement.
{"formula": "Y2Ga2Al", "space_group": "Immm", "property": "relaxed structure and formation energy", "method": {"name": "r²SCAN", "program": "dft", "known_error": "On alloys and other crystals with few anions or none in our tests, it missed measured formation enthalpies by 0.05 eV per atom and volumes by 1.5% on average. Its competing phases and elements may have used any of our builds. Put on one zero, their energies agreed within 0.13 meV per atom in nine of ten, but about one magnetic run in fifty ended in another state."}, "notes": ["A learned potential took the relaxation's first steps, and DFT finished it. No distortion of lower symmetry was looked for, except any that an order of spins or orbitals brings, so the crystal may be unstable against one.", "The hull is built from a list of measured and predicted phases of these elements, in the same method. Most of those were relaxed by a learned potential and then loosely by DFT, which in a few left the potential's cell as it was.", "In our tests the cohesive energies of 22 transition metals missed by 0.4 eV per atom on average, and a compound carries its elements' errors in proportion.", "The states at the Fermi level are averaged over about 0.1 eV.", "The formation energy is relative to hcp Y (ferromagnetic in r²SCAN, unlike the real metal; the moments lower that metal by about 40 meV per Y atom), α-Ga and fcc Al."], "caution": "Some of these results are doubtful; see the notes after them.", "values": {"formation_energy_eV_per_atom": -0.659, "energy_above_hull_meV_per_atom": 53, "cohesive_energy_eV_per_atom": 4.16, "band_gap_eV": 0.0, "states_at_fermi_level_per_eV_per_atom": 0.61, "unenhanced_sommerfeld_coefficient_mJ_per_K2_per_mol_of_atoms": 1.44, "density_g_per_cm3": 5.24, "volume_Å3_per_atom": 21.8, "magnetic_order": "ferromagnetic", "kind_of_order_is_decided_in_this_method": true, "net_moment_μB_per_formula_unit": 0.55, "dimensions_of_bonding": 3, "is_polar": false, "nearest_neighbours_Å": {"Ga–Ga": 2.61, "Ga–Al": 2.62, "Y–Ga": 3.09}, "neighbours": {"Y": "6 Ga at 3.09 Å, 4 Al (2 at 3.33 and 2 at 3.49 Å) and 4 Y at 3.65 Å", "Ga": "1 Ga at 2.61 Å, 2 Al at 2.62 Å and 6 Y at 3.09 Å", "Al": "4 Ga at 2.62 Å and 8 Y (4 at 3.33 and 4 at 3.49 Å) [icosahedron]"}, "lowest_mixture_of_other_formulas": [{"formula": "YGa", "space_group": "Cmcm", "share_of_atoms": 0.4, "formation_energy_eV_per_atom": -0.764, "structure_is_from": "the Materials Project"}, {"formula": "YAl2", "space_group": "Fd-3m", "share_of_atoms": 0.3, "formation_energy_eV_per_atom": -0.581, "structure_is_from": "the Materials Project"}, {"formula": "YGa2", "space_group": "P6/mmm", "share_of_atoms": 0.3, "formation_energy_eV_per_atom": -0.773, "structure_is_from": "the Materials Project"}], "energy_above_that_mixture_meV_per_atom": 53}, "structure": {"cell": {"a": 4.105, "b": 5.863, "c": 9.058}, "sites": [["Y", "4i", 0, 0, 0.29], ["Ga", "4g", 0, 0.2774, 0], ["Al", "2b", 0, 0.5, 0.5]], "relaxed_in": "r²SCAN", "before_relaxation": {"source": "a calculated one from the Alexandria database", "space_group": "Immm", "cell": {"a": 4.112, "b": 5.935, "c": 9.054}, "sites": [["Y", "4i", 0, 0, 0.288], ["Ga", "4g", 0, 0.2782, 0], ["Al", "2b", 0, 0.5, 0.5]]}}, "notes_on_the_results": {"notes": ["Another structure of this formula, one from Alexandria in space group P4/mbm, lies 50 meV per atom below the crystal. That structure has a formation energy of −0.710 eV per atom and 21.7 Å³ per atom, and is listed with 10 atoms in its primitive cell. On its own mesh of k-points, that structure's gap is zero in r²SCAN.", "DFT often gives a metal weak moments that the real one lacks, so this one's may not be real."]}, "run_times": {"relaxation_and_ground_state": ["The learned potential PET-MAD, first guess at the structure, which DFT may not use (5 atoms): 12 s on 4 vCPUs (Intel Xeon).", "r²SCAN single point, 10 runs: from 6 s (5 atoms, 288 k-points, light settings) to 39 s (5 atoms, 864 k-points, spin-polarised) on 4 vCPUs (Intel Xeon), summing to 3.0 min.", "r²SCAN single point, 2 runs (10 atoms, 144 k-points, spin-polarised, light settings): 5 s each on 16 vCPUs (AMD EPYC).", "r²SCAN relaxation, 3 runs (5 atoms): from 4 s (864 k-points, 4 steps) to 12 s (864 k-points, 5 steps) on 16 vCPUs, summing to 23 s.", "r²SCAN relaxation (5 atoms, 320 k-points, 4 steps): 12 s on 4 vCPUs (Intel Xeon).", "r²SCAN single point with band energies (5 atoms, 864 k-points, bands at 323 k-points, spin-polarised): 18 s on 16 vCPUs (Intel Xeon).", "Together these used 27 vCPU-minutes."]}}